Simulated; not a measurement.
{"series": "on several surfaces: first AlMe₃ monomer binds at X–H and loses Me as CH₄; and in this step N₂H₄ replaces the grafted group's Me with NHNH₂, releasing CH₄", "what_changes": "the surface", "about": "These values are gathered from the members' own records, and the series may have further members that aren't given here. A pair of members is compared in the methods that have both. The methods disagree on it if two put it in opposite orders, each by more than any stated margin, and it's otherwise too close to tell if one is within that margin. Signs are counted likewise. A percentage is null where the mean size is within the margin. Agreement between methods doesn't show that they're right.", "quantities": [{"quantity": "the largest rise on the whole way from the reactants to the products, any desorption included, in eV"}, {"quantity": "the adsorption energy, in eV", "methods_and_checks": [{"for": ["AlN(10-10), with one NH₂ on each top Al and one H on each top N"], "about": "Plane-wave PAW DFT on slabs in the DFT code, with no zero-point terms. A learned potential proposed the structures, r²SCAN+rVV10 converged them, and any other method is a single point on those. This sort of step missed our check against measurements. Against 4 measured apparent activation energies, of silanes with silica's OH and of water with Al–CH₃, with zero-point terms added, r²SCAN+rVV10 was off by 0.27 eV on average (31% of their mean size), and too low in 2. On the same structures the error was 0.26 eV (30%) in HSE06-D3(BJ), 0.28 eV (33%) in rev-vdW-DF2, 0.48 eV (56%) in RPBE. Of 5 differences over 0.3 eV between those cases, r²SCAN+rVV10 had the right sign in 3, and was off by 0.45 eV (55%) on average. One reference was measured in supercritical CO₂, and one is our slope through two measured rates. No barrier of a metal precursor, or on a nitride, was checked. As a rough test of energies, one molecule's ligand exchanges in r²SCAN+rVV10 released this share of a whole cycle's measured heat, which includes the film's condensation: 72% for Al₂O₃. RPBE has no dispersion term, so can put a state that dispersion binds, as it does a large adsorbed molecule, far too high. The methods' agreement is therefore also counted without it."}, {"for": ["α-cristobalite SiO₂(101) with 4.9 single silanols per nm²"], "about": "Plane-wave PAW DFT on slabs in the DFT code, with no zero-point terms. A learned potential proposed the structures, r²SCAN+rVV10 converged them, and any other method is a single point on those. This sort of step missed our check against measurements. Against 4 measured apparent activation energies, of silanes with silica's OH and of water with Al–CH₃, with zero-point terms added, r²SCAN+rVV10 was off by 0.27 eV on average (31% of their mean size), and too low in 2. On the same structures the error was 0.26 eV (30%) in HSE06-D3(BJ), 0.28 eV (33%) in rev-vdW-DF2, 0.48 eV (56%) in RPBE. Of 5 differences over 0.3 eV between those cases, r²SCAN+rVV10 had the right sign in 3, and was off by 0.45 eV (55%) on average. One reference was measured in supercritical CO₂, and one is our slope through two measured rates. No barrier of a metal precursor, or on a nitride, was checked. As a rough test of energies, one molecule's ligand exchanges in r²SCAN+rVV10 released this share of a whole cycle's measured heat, which includes the film's condensation: 72% for Al₂O₃. RPBE has no dispersion term, so can put a state that dispersion binds, as it does a large adsorbed molecule, far too high. The methods' agreement is therefore also counted without it. A value “on a cluster” is a hybrid's on the slab, corrected to the named method on a cluster that is cut from it, and so isn't independent of that hybrid's."}], "members": [{"member": "AlN(10-10), with one NH₂ on each top Al and one H on each top N", "note": "Its own record lists a doubt.", "r²SCAN+rVV10": -0.56, "HSE06-D3(BJ)": -0.52, "rev-vdW-DF2": -0.46, "RPBE": 0.17, "ωB97M-V": -0.52}, {"member": "α-cristobalite SiO₂(101) with 4.9 single silanols per nm²", "note": "Its own record lists a doubt. In its adsorbed state a bond of the surface's own has already changed.", "r²SCAN+rVV10": -1.11, "CCSD(T) on a cluster": -1.1, "HSE06-D3(BJ)": -1.15, "rev-vdW-DF2": -1.07, "RPBE": -0.79, "ωB97M-V": -1.08}], "agreement": {"margin": 0.03, "all methods but RPBE and CCSD(T) on a cluster": {"on_each_member's_sign": {"agree": 2, "disagree": 0}, "on_each_pair's_order": {"agree": 1, "disagree": 0}}, "all methods": {"on_each_member's_sign": {"agree": 1, "disagree": 1}, "on_each_pair's_order": {"agree": 1, "disagree": 0}}, "HSE06-D3(BJ) against r²SCAN+rVV10": {"on_each_member's_sign": {"agree": 2, "disagree": 0}, "on_each_pair's_order": {"agree": 1, "disagree": 0}, "mean_difference": 0.0, "mean_absolute_difference_as_percent_of_the_mean_size": 4.8, "mean_absolute_difference_in_changes_between_members_as_percent_of_their_mean_size": 14.5}, "rev-vdW-DF2 against r²SCAN+rVV10": {"on_each_member's_sign": {"agree": 2, "disagree": 0}, "on_each_pair's_order": {"agree": 1, "disagree": 0}, "mean_difference": 0.07, "mean_absolute_difference_as_percent_of_the_mean_size": 8.4, "mean_absolute_difference_in_changes_between_members_as_percent_of_their_mean_size": 10.9}, "ωB97M-V against r²SCAN+rVV10": {"on_each_member's_sign": {"agree": 2, "disagree": 0}, "on_each_pair's_order": {"agree": 1, "disagree": 0}, "mean_difference": 0.035, "mean_absolute_difference_as_percent_of_the_mean_size": 4.2, "mean_absolute_difference_in_changes_between_members_as_percent_of_their_mean_size": 1.8}, "RPBE against r²SCAN+rVV10": {"on_each_member's_sign": {"agree": 1, "disagree": 1}, "on_each_pair's_order": {"agree": 1, "disagree": 0}, "mean_difference": 0.525, "mean_absolute_difference_as_percent_of_the_mean_size": 62.9, "mean_absolute_difference_in_changes_between_members_as_percent_of_their_mean_size": 74.5}}}, {"quantity": "the reaction energy, in eV", "methods_and_checks": [{"for": ["AlN(10-10), with one NH₂ on each top Al and one H on each top N"], "about": "Plane-wave PAW DFT on slabs in the DFT code, with no zero-point terms. A learned potential proposed the structures, r²SCAN+rVV10 converged them, and any other method is a single point on those. This sort of step missed our check against measurements. Against 4 measured apparent activation energies, of silanes with silica's OH and of water with Al–CH₃, with zero-point terms added, r²SCAN+rVV10 was off by 0.27 eV on average (31% of their mean size), and too low in 2. On the same structures the error was 0.26 eV (30%) in HSE06-D3(BJ), 0.28 eV (33%) in rev-vdW-DF2, 0.48 eV (56%) in RPBE. Of 5 differences over 0.3 eV between those cases, r²SCAN+rVV10 had the right sign in 3, and was off by 0.45 eV (55%) on average. One reference was measured in supercritical CO₂, and one is our slope through two measured rates. No barrier of a metal precursor, or on a nitride, was checked. As a rough test of energies, one molecule's ligand exchanges in r²SCAN+rVV10 released this share of a whole cycle's measured heat, which includes the film's condensation: 72% for Al₂O₃. RPBE has no dispersion term, so can put a state that dispersion binds, as it does a large adsorbed molecule, far too high. The methods' agreement is therefore also counted without it."}, {"for": ["α-cristobalite SiO₂(101) with 4.9 single silanols per nm²"], "about": "Plane-wave PAW DFT on slabs in the DFT code, with no zero-point terms. A learned potential proposed the structures, r²SCAN+rVV10 converged them, and any other method is a single point on those. This sort of step missed our check against measurements. Against 4 measured apparent activation energies, of silanes with silica's OH and of water with Al–CH₃, with zero-point terms added, r²SCAN+rVV10 was off by 0.27 eV on average (31% of their mean size), and too low in 2. On the same structures the error was 0.26 eV (30%) in HSE06-D3(BJ), 0.28 eV (33%) in rev-vdW-DF2, 0.48 eV (56%) in RPBE. Of 5 differences over 0.3 eV between those cases, r²SCAN+rVV10 had the right sign in 3, and was off by 0.45 eV (55%) on average. One reference was measured in supercritical CO₂, and one is our slope through two measured rates. No barrier of a metal precursor, or on a nitride, was checked. As a rough test of energies, one molecule's ligand exchanges in r²SCAN+rVV10 released this share of a whole cycle's measured heat, which includes the film's condensation: 72% for Al₂O₃. RPBE has no dispersion term, so can put a state that dispersion binds, as it does a large adsorbed molecule, far too high. The methods' agreement is therefore also counted without it. A value “on a cluster” is a hybrid's on the slab, corrected to the named method on a cluster that is cut from it, and so isn't independent of that hybrid's."}], "members": [{"member": "AlN(10-10), with one NH₂ on each top Al and one H on each top N", "note": "Its own record lists a doubt.", "r²SCAN+rVV10": -1.2, "HSE06-D3(BJ)": -1.11, "rev-vdW-DF2": -1.15, "RPBE": -0.96, "ωB97M-V": -1.14}, {"member": "α-cristobalite SiO₂(101) with 4.9 single silanols per nm²", "note": "Its own record lists a doubt.", "r²SCAN+rVV10": -1.49, "HSE06-D3(BJ)": -1.39, "rev-vdW-DF2": -1.46, "RPBE": -1.05, "ωB97M-V": -1.4}], "agreement": {"margin": 0.03, "all methods but RPBE": {"on_each_member's_sign": {"agree": 2, "disagree": 0}, "on_each_pair's_order": {"agree": 1, "disagree": 0}}, "all methods": {"on_each_member's_sign": {"agree": 2, "disagree": 0}, "on_each_pair's_order": {"agree": 1, "disagree": 0}}, "HSE06-D3(BJ) against r²SCAN+rVV10": {"on_each_member's_sign": {"agree": 2, "disagree": 0}, "on_each_pair's_order": {"agree": 1, "disagree": 0}, "mean_difference": 0.095, "mean_absolute_difference_as_percent_of_the_mean_size": 7.1, "mean_absolute_difference_in_changes_between_members_as_percent_of_their_mean_size": 3.4}, "rev-vdW-DF2 against r²SCAN+rVV10": {"on_each_member's_sign": {"agree": 2, "disagree": 0}, "on_each_pair's_order": {"agree": 1, "disagree": 0}, "mean_difference": 0.04, "mean_absolute_difference_as_percent_of_the_mean_size": 3.0, "mean_absolute_difference_in_changes_between_members_as_percent_of_their_mean_size": 6.9}, "ωB97M-V against r²SCAN+rVV10": {"on_each_member's_sign": {"agree": 2, "disagree": 0}, "on_each_pair's_order": {"agree": 1, "disagree": 0}, "mean_difference": 0.075, "mean_absolute_difference_as_percent_of_the_mean_size": 5.6, "mean_absolute_difference_in_changes_between_members_as_percent_of_their_mean_size": 10.3}, "RPBE against r²SCAN+rVV10": {"on_each_member's_sign": {"agree": 2, "disagree": 0}, "on_each_pair's_order": {"agree": 1, "disagree": 0}, "mean_difference": 0.34, "mean_absolute_difference_as_percent_of_the_mean_size": 25.3, "mean_absolute_difference_in_changes_between_members_as_percent_of_their_mean_size": 69.0}}}]}